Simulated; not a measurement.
{"formula": "MoTe2", "space_group": "R3m", "property": "point defect", "of": {"defect": "Te on Mo's site"}, "method": {"name": "r²SCAN+rVV10 supercell at one k-point, searched from several starting structures in PBEsol, corrected for its size, and set against HSE06's band edges", "program": "VASP 6.6.1, with our DFT code for the band edges and the permittivity, and pydefect 0.10.1 for the correction", "known_error": "This sort of defect wasn't checked systematically, but donors' levels deeper than 0.1 eV were 0.4 eV from measured ones on average, and anion vacancies' 0.6 eV; formation energies were 0.5 eV off for Schottky and Frenkel pairs, nearly all in halides, and a like calculation of neutral oxygen vacancies was 0.8 eV off."}, "notes": ["Charges from +2 to −4 were calculated, in a supercell of 48 atoms whose images lie 10.8 Å apart. There, at one mean-value k-point, away from Γ, VASP relaxed 27 defect structures with PBEsol, and then, with r²SCAN+rVV10, the best at each charge that the defect held. A relaxation stops, often at its first step in the second functional, once it is predicted to gain under 4 meV more in the first or 8 meV in the second, and that gain is counted. One that runs out of steps may have up to 50 meV left. The size correction (after Kumagai and Oba) uses a static permittivity of 9 to 20 by axis.", "The remaining notes are on the crystal's structure and ground state.", "Without spin–orbit coupling, a narrow gap in r²SCAN+rVV10 of a compound of Sb, Te, Hg or Tl can be too wide as well as too narrow."], "caution": "Some of these results are doubtful; see the notes after them.", "structure": {"cell": {"a": 3.546, "c": 21.336}, "sites": [["Mo", "3a", 0, 0, 0], ["Te", "3a", 0, 0, 0.2494], ["Te", "3a", 0, 0, 0.4174]], "relaxed_in": "r²SCAN+rVV10", "starting_structure": "a calculated one from the Alexandria database"}, "values": {"host_band_gap_eV": 1.25, "stable_charges": [0, -1, -2], "further_charges_may_be_stable": true, "transition_levels": [{"charges": "0/-1", "above_valence_band_eV": 0.58, "below_conduction_band_eV": 0.67}, {"charges": "-1/-2", "above_valence_band_eV": 1.08, "below_conduction_band_eV": 0.17}], "formation_energy_with_fermi_level_at_valence_band_top_eV": {"+2": 3.16, "0": 2.88, "-1": 3.45, "-2": 4.53, "-3": 5.92, "-4": 7.91}, "formation_energy_with_fermi_level_in_mid_gap_eV": 2.83, "growth_for_these_energies": {"favours_the_defect": "most", "chemical_potentials_from_elements_at_0_K_eV": {"Te": 0.0, "Mo": -0.91}, "in_equilibrium_with": ["elemental Te"]}, "opposite_growth": {"chemical_potentials_from_elements_at_0_K_eV": {"Te": -0.34, "Mo": -0.23}, "in_equilibrium_with": ["solid Mo₃Te₄ from the Materials Project"], "adds_to_formation_energy_eV": 1.02}, "unpaired_electrons": {"0": 0, "-1": 1, "-2": 0}, "capture_of_a_carrier": {"charge_before": 0, "captures": "electron", "zero_phonon_line_eV": 0.67, "relaxation_energy_eV": 0.05, "mean_phonon_energy_meV": null, "huang_rhys_factor": null, "classical_barrier_to_nonradiative_capture_eV": null, "emission_peak_if_radiative_eV": 0.62, "emission_width_at_300_K_eV": 0.12}}, "ground_state": {"method": "r²SCAN+rVV10", "program": "our DFT code", "energy_above_hull_meV_per_atom": 0, "magnetic_order": "none"}, "notes_on_the_results": {"notes": ["Aligned by the mean electrostatic potential, HSE06's valence-band top lies 0.22 eV below r²SCAN+rVV10's, and its conduction-band bottom 0.12 eV above r²SCAN+rVV10's, whose gap is 0.91 eV with the supercell's settings. These values leave out spin–orbit coupling, which narrows the ground state's gap by 0.02 eV. Unless it is said below, a deep level stays put while those edges move, so its depth changes by that edge's shift.", "It isn't clear whether one of its orbitals shifts with a band edge from r²SCAN to HSE06, which leaves its donor level (between 0.93 and 1.25 eV below the conduction-band bottom) unsettled.", "At a charge of 0, it has 6 Te at 2.83 to 3.37 Å and 2 Mo at 3.05 Å, where Mo had 6 Te at 2.72 Å, and lies 0.7 Å off the site. At a charge of −1, with one unpaired electron and 52% of the atoms' spin on two Mo, it has 6 Te at 2.83 to 3.37 Å and 2 Mo at 3.04 Å, where Mo had 6 Te at 2.72 Å, and lies 0.7 Å off the site. At a charge of −2, it has 6 Te at 2.83 to 3.34 Å and 2 Mo at 3.06 Å, where Mo had 6 Te at 2.72 Å, and lies 0.6 Å off the site.", "At a charge of +2 it or the atoms near it can rearrange, but the best such structure that was found misses being stable by 0.28 eV where it comes nearest: it has 6 Te at 2.87 to 2.91 Å, where Mo had 6 Te at 2.72 Å.", "At a charge of 0 the defect can capture an electron from the conduction-band bottom, which frees 0.67 eV. The atoms then move, by 1.6 amu^½ Å in mass-weighted distance, and give 0.05 eV to phonons, so the emission peaks at 0.62 eV. They relax too little within the cell for the phonons' energy to be told from noise, but by a classical estimate the band is 0.12 eV wide at half its height at 300 K. As it came, that energy is 17 meV, for a Huang–Rhys factor of 2.8, which is only for information. The two states' parabolas cross 2.0 eV up, which is the classical barrier to capture without light. Any error in HSE06's gap passes into these energies. With so little relaxation the barrier can't be told from noise either. In our tests in GaN, this method's emission peaks were 0.15 to 0.9 eV too low.", "That near the conduction-band bottom, and at so high a charge, (−1/−2) may not lie in the gap at all, given the error of the correction for the cell's size. Not every starting structure settled in the search for a distortion that traps a hole at a charge of −2, so a lower state at a charge of −1 may have been missed.", "These further numbers aren't settled. A state at a charge of +1 isn't counted, since a carrier is too loosely held for this method to be trusted on its energy. If it is counted, then by r²SCAN+rVV10's own states, at +2, +1, 0, −1, −2, −3 and −4, (+1/0) lies 0.10 eV above the valence-band top. A carrier in a wide orbital is counted from its band edge there, and moves with it from r²SCAN to HSE06. The energy of so spread a hole depends on the cell. At its one k-point, the perfect crystal's highest filled level lies 0.26 eV below the valence-band top.", "At a charge of −4, where it isn't stable, the last carriers may be the band's own, which only so small a cell holds near the defect. Only the nearest neighbours are listed, so longer bonds may be left out."]}, "run_times": {"this_property": ["Our DFT code, r²SCAN single point, 2 runs (3 atoms): 6 s (196 k-points) and 7 s (578 k-points) on 4 vCPUs (AMD EPYC).", "Our DFT code, r²SCAN single point with band energies, 3 runs (3 atoms): from 7 s (196 k-points, bands at 95 k-points) to 7 s (256 k-points, bands at 4 k-points) on 4 vCPUs (AMD EPYC), summing to 21 s.", "Our DFT code, HSE06 single point with band energies (3 atoms, 256 k-points, bands at 4 k-points): 49 s on 16 vCPUs (AMD EPYC).", "Our DFT code, r²SCAN DFPT Γ-point phonons, permittivity and Born charges with their ground state (3 atoms, 338 k-points, further k-points of its own for the field's response): 42 s on 4 vCPUs (AMD EPYC).", "pydefect, finite-size charge corrections, 30 runs: 2 to 4 s each on 4 vCPUs, summing to 77 s.", "Its runs, timed or not, include those on the perfect crystal, and any on an element, but not those behind its hull of competing phases."]}}